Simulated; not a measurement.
{"formula": "MgAu6Ge2", "space_group": "C2/m", "property": "electric field gradients and quadrupole couplings", "method": {"name": "r²SCAN", "program": "dft", "known_error": "These runs use's own PAW data, which differ from the ground state's."}, "notes": ["The gradients are for atoms at rest. Vzz is the tensor's principal value of largest size. A coupling is the size of eQVzz/h, for the isotope's tabulated quadrupole moment Q (Stone, IAEA, INDC(NDS)-0833, 2021). A site's number counts its element's sites in the structure's order.", "Spin–orbit coupling is left out, which can move the gradients at and beside Au. In our tests it moved some heavy elements' by next to nothing, and Bi's in Bi₂Se₃ by over half."], "caution": "Some of these results are doubtful; see the notes after them.", "structure": {"cell": {"a": 11.066, "b": 4.842, "c": 7.87, "beta": 127.18}, "sites": [["Mg", "2a", 0, 0, 0], ["Au", "4i", 0.1498, 0, 0.8182], ["Au", "4i", 0.325, 0, 0.3608], ["Au", "4i", 0.5373, 0, 0.8612], ["Ge", "4i", 0.1461, 0, 0.4748]], "relaxed_in": "r²SCAN", "starting_structure": "a calculated one from the Alexandria database"}, "values": {"sites": {"Mg": {"Vzz_1e21_V_per_m2": 1.85, "asymmetry": 0.13, "isotope": "25Mg", "quadrupole_coupling_size_MHz": 8.9, "highest_NQR_line_MHz": 2.66}, "Au1": {"Vzz_1e21_V_per_m2": 6.94, "asymmetry": 0.68, "Vzz_axis": "at 48° to its shortest bond (to Ge)", "isotope": "197Au", "quadrupole_coupling_size_MHz": 91.8, "highest_NQR_line_MHz": 49.2}, "Au2": {"Vzz_1e21_V_per_m2": 19.3, "asymmetry": 0.19, "Vzz_axis": "at 74° to its shortest bond (to Ge)", "isotope": "197Au", "quadrupole_coupling_size_MHz": 255, "highest_NQR_line_MHz": 128}, "Au3": {"Vzz_1e21_V_per_m2": 15.2, "asymmetry": 0.95, "Vzz_axis": "towards a neighbouring Au", "isotope": "197Au", "quadrupole_coupling_size_MHz": 201, "highest_NQR_line_MHz": 115}, "Ge": {"Vzz_1e21_V_per_m2": -5.78, "asymmetry": 0.1, "isotope": "73Ge", "quadrupole_coupling_size_MHz": 27.4, "highest_NQR_line_MHz": 4.56}}}, "ground_state": {"method": "r²SCAN", "program": "dft", "energy_above_hull_meV_per_atom": 126, "magnetic_order": "none"}, "notes_on_the_results": {"notes": ["By Löwdin's projections in the DFT code, Au1's d orbitals hold 9.70 electrons, and dxy + dx²−y² − (dxz + dyz)/2 − dz² is +0.01, with z along the axis of Vzz; Au2's d orbitals hold 9.67 electrons, and dxy + dx²−y² − (dxz + dyz)/2 − dz² is −0.10, with z along the axis of Vzz; Au3's d orbitals hold 9.78 electrons, and dxy + dx²−y² − (dxz + dyz)/2 − dz² is −0.01, with z along the axis of Vzz. These counts move charge from anions to cations, so they compare only between sites with like neighbours, and to about 0.03 electron. A positive imbalance makes Vzz more positive, but uneven p orbitals, which aren't counted, often outweigh it.", "The gradient at Au1, Au2 and Au3 is less sure than the known error says. Those of linear gold(I) were 11 to 38% too small, and those of square-planar gold(III) up to 1.9 mm/s off, most of all where the measured one is near zero.", "At Mg and Ge, a coarser mesh of k-points may change the gradient by up to a quarter, or by 0.04 × 10²¹ V/m² where it is small.", "Where the asymmetry is near 1, Vzz's sign and axis say little."]}, "run_times": {"this_property": ["r²SCAN single point with electric field gradients (9 atoms, 2,673 k-points): 95 s on 16 vCPUs (Intel Xeon).", "r²SCAN single point with electric field gradients on a coarser k-mesh as a check (9 atoms, 1,080 k-points): 1.8 min on 4 vCPUs (Intel Xeon).", "r²SCAN single point (9 atoms, 560 k-points): 20 s on 16 vCPUs (Intel Xeon).", "Together these used 38 vCPU-minutes."]}}